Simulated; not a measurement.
{"formula": "Au2InGa", "space_group": "C2/m", "property": "electric field gradients and quadrupole couplings", "method": {"name": "r²SCAN", "program": "dft", "known_error": "These runs use's own PAW data, which differ from the ground state's."}, "notes": ["The gradients are for atoms at rest. Vzz is the tensor's principal value of largest size. A coupling is the size of eQVzz/h, for the isotope's tabulated quadrupole moment Q (Stone, IAEA, INDC(NDS)-0833, 2021).", "Spin–orbit coupling is left out, which can move the gradients at and beside Au and In. In our tests it moved some heavy elements' by next to nothing, and Bi's in Bi₂Se₃ by over half."], "caution": "Some of these results are doubtful; see the notes after them.", "values": {"sites": {"Au": {"Vzz_1e21_V_per_m2": -1.26, "asymmetry": 0.72, "Vzz_axis": "at 59° to its shortest bond (to Ga)", "isotope": "197Au", "quadrupole_coupling_size_MHz": 16.7, "highest_NQR_line_MHz": 9.03}, "In": {"Vzz_1e21_V_per_m2": -3.47, "asymmetry": 0.18, "isotope": "115In", "quadrupole_coupling_size_MHz": 64.8, "highest_NQR_line_MHz": 10.8}, "Ga": {"Vzz_1e21_V_per_m2": 2.33, "asymmetry": 0.25, "isotope": "69Ga", "quadrupole_coupling_size_MHz": 9.64, "highest_NQR_line_MHz": 4.87}}}, "structure": {"cell": {"a": 6.782, "b": 3.869, "c": 6.725, "beta": 108.99}, "sites": [["Au", "4i", 0.2411, 0, 0.7224], ["In", "2a", 0, 0, 0], ["Ga", "2d", 0, 0.5, 0.5]], "relaxed_in": "r²SCAN", "starting_structure": "a calculated one from the Alexandria database"}, "ground_state": {"method": "r²SCAN", "program": "dft", "energy_above_hull_meV_per_atom": 75, "magnetic_order": "none"}, "notes_on_the_results": {"notes": ["At Au, a coarser mesh of k-points changes the gradient by 8%.", "By Löwdin's projections in the DFT code, Au's d orbitals hold 9.62 electrons, and dxy + dx²−y² − (dxz + dyz)/2 − dz² is 0.00, with z along the axis of Vzz. These counts move charge from anions to cations, so they compare only between sites with like neighbours, and to about 0.03 electron. A positive imbalance makes Vzz more positive, but uneven p orbitals, which aren't counted, often outweigh it.", "The gradient at Au is less sure than the known error says. Those of linear gold(I) were 11 to 38% too small, and those of square-planar gold(III) up to 1.9 mm/s off, most of all where the measured one is near zero.", "At In and Ga, a coarser mesh of k-points may change the gradient by up to a quarter, or by 0.04 × 10²¹ V/m² where it is small.", "The remaining notes are on the crystal's structure and ground state.", "The crystal's structure is within 0.1 Å of space group R-3m.", "Another structure of this formula, one from Alexandria in space group P2_1/m, lies 58 meV per atom below the crystal."]}, "run_times": {"this_property": ["r²SCAN single point with electric field gradients (4 atoms, 13,500 k-points): 47 s on 16 vCPUs (Intel Xeon).", "r²SCAN single point with electric field gradients on a coarser k-mesh as a check (4 atoms, 4,851 k-points): 68 s on 4 vCPUs (Intel Xeon).", "r²SCAN single point (4 atoms, 2,601 k-points): 21 s on 16 vCPUs (Intel Xeon).", "Together these used 23 vCPU-minutes."]}}